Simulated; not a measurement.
{"formula": "Hf5C4N", "space_group": "Immm", "property": "dilute substitutional solute", "of": {"solute": "V", "on_the_site_of": "Hf"}, "method": {"name": "r²SCAN supercell, relaxed in a fixed cell and corrected for its strain", "program": "dft", "known_error": "In pure non-magnetic metals, plain r²SCAN missed 22 measured heats of solution by 0.13 eV on average and up to 0.5, 32 changes of volume by 0.6 Å³ and up to 3.8, with transition metals' the worst, and 18 bindings with a vacancy by 0.07 eV and up to 0.2, and all three heats at saturation were 0.3 to 0.7 eV too high; no compound was checked."}, "notes": ["One atom of V took the place of one of Hf in a supercell of 60 atoms that repeats every 9.8 Å, and the atoms were relaxed in the fixed cell. Each of three unlike sites was calculated.", "An element's sites are numbered in the order in which the structure lists them.", "The values leave out spin–orbit coupling."], "structure": {"cell": {"a": 3.268, "b": 4.615, "c": 16.346}, "sites": [["Hf", "2a", 0, 0, 0], ["Hf", "4i", 0, 0, 0.2], ["Hf", "4i", 0, 0, 0.3982], ["C", "4j", 0.5, 0, 0.0986], ["C", "4j", 0.5, 0, 0.3018], ["N", "2d", 0.5, 0, 0.5]], "relaxed_in": "r²SCAN", "starting_structure": "a calculated one from the Alexandria database"}, "values": {"replaces": "Hf", "site": ["Hf", "4i", 0, 0, 0.2], "heat_of_solution_from_its_element_eV": -0.2, "chemical_potential_of_the_replaced_atom_for_that_heat_from_its_element_eV": -2.23, "heat_of_solution_at_saturation_eV": 1.01, "change_of_volume_Å3_per_solute_atom": -5.5, "solute_moment_μB": 0.9}, "ground_state": {"method": "r²SCAN", "program": "dft", "energy_above_hull_meV_per_atom": 0, "magnetic_order": "none"}, "notes_on_the_results": {"notes": ["Its heat of solution on Hf2 is −0.20 eV, counted from bcc V (space group Im-3m), so dissolving it gives off heat. That is for the growth of the host that favours the solute most, with a chemical potential, counted from the element at 0 K, of −2.23 eV for Hf, in equilibrium with elemental C and solid Hf₃C₂N from Alexandria. The heat would be −0.11 eV on Hf3 and 0.02 eV on Hf1. At saturation the heat on Hf2 is 1.01 eV, with chemical potentials, counted from the elements at 0 K, of −1.21 eV for V and −2.23 eV for Hf, in equilibrium with elemental C, solid Hf₃C₂N from Alexandria and solid V₆C₅ from the Materials Project. That heat depends on how stable solid Hf₃C₂N really is, for which only a predicted structure was used. The higher the heat at saturation, the less dissolves there. The other elements' sites weren't calculated, and may be cheaper.", "With the V on Hf2, relaxing moves the nearest atoms: 6 C by 0.03 Å inwards. The V stays on the site, and as nearest neighbours has 6 C at 2.27 to 2.30 Å. By the cell's stress and the host's bulk modulus, each atom of V would shrink the crystal by 5.5 Å³, or 45% of a mean atom's volume. For the fixed cell's strain, 0.02 eV has been taken off its energy there. The V has a moment of 0.94 μB. A real solute's may fluctuate or be screened, which this calculation can't show, and its size and heat depend on it. The cell has a net moment of 1.03 μB, along the solute's.", "On Hf3 the V would change the volume by −4.7 Å³, has a moment of 1.09 μB, and has 4 C at 2.15 to 2.27 Å and 2 N at 2.44 Å. On Hf1 it would change the volume by −4.6 Å³, has a moment of 1.34 μB, and has 4 C at 2.27 Å and 2 N at 2.33 Å.", "No site between the atoms was calculated. Each cell was relaxed again after the V had been pushed 0.3 Å off its place, so that no symmetry could hold it. That gained no more than 0.02 eV. A lower form may still have been missed. Zero-point motion and the entropy of vibrations are left out."]}, "run_times": {"this_property": ["Choice of a supercell: 3 s on 16 vCPUs (AMD EPYC).", "r²SCAN single point (10 atoms, 1,296 k-points): 1.7 min on 4 vCPUs (Intel Xeon 6975P-C).", "r²SCAN single point, 6 runs: from 20 s (10 atoms, 1,296 k-points) to 12 min (60 atoms, 216 k-points, spin-polarised) on 16 vCPUs, summing to 17 min.", "r²SCAN single point, 2 runs (60 atoms, 216 k-points, spin-polarised): 10 to 14 min each on 32 vCPUs (Intel Xeon).", "r²SCAN relaxation in a fixed cell, 12 runs (60 atoms, 3×3×3 k-mesh): from 39 s (4 steps) to 4.3 min (spin-polarised, 5 steps) on 16 vCPUs, summing to 29 min.", "Together these used 25 vCPU-hours.", "Its runs, timed or not, include those on the perfect crystal, but not any shared ones behind its elements' energies and its competing phases."]}}